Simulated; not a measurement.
{"formula": "K2Li14Pb3O14", "space_group": "Immm", "property": "orbital make-up of the electronic states", "method": {"name": "r²SCAN, with Löwdin's projections of the states", "program": "our DFT code", "known_error": "In our tests on 61 crystals, our DFT code and VASP agreed within 0.05 eV on a centre and 1 point on a share nine times in ten, but another choice of orbitals often changes a share by 10 to 60% of itself, and typically moves a centre by 0.1 eV, or by 0.3 for an early metal's d and 0.7 for a metal's p."}, "notes": ["Our DFT code projects the states on free atoms' orbitals, made orthogonal by Löwdin's method, and our own script averages over energy, so counts and shares are approximate.", "A shell's centre is the mean energy of the middle 80% of its filled states, over all its element's atoms, and its marks are the means around their 10% and 90% points. Its count includes its share of the bonds, so a formally empty shell has one too.", "What a shell has below the lowest energy that is counted, as in the 2s bands of N, O and F, is left out, so its count can be short.", "Energies are from the valence-band top, and states are counted down to −12 eV, or −17 for K 3p and Pb 6s. A shell may have gaps between its marks, so its centre is a mean and needn't be a level. Weight in a distant band can pull a mark far out, and the centre too.", "The shares of the highest filled and the lowest empty state are means over any states that are degenerate with them. Those within 0.3 eV can differ, since a flatter band nearby can outweigh that state.", "The rest of the states lies in shells that aren't named, such as most elements' outer s, or in no orbital, as between the atoms. At the lowest empty state it is so large that the named shells are a poor description. Most metals' empty p shells aren't projected on, so their neighbours' counts and shares take in part of that weight.", "These states are calculated without spin–orbit coupling, which would split Pb 6p.", "The remaining notes are on the crystal's structure and ground state.", "The gap in r²SCAN is typically 20 to 30% too narrow, by our tests."], "values": {"filled_shells": {"K 3p": {"electrons_per_atom": 6.0, "centre_eV": -12.75, "lower_mark_eV": -12.9, "upper_mark_eV": -12.7}, "Pb 6s": {"electrons_per_atom": 0.9, "centre_eV": -6.38, "lower_mark_eV": -7.4, "upper_mark_eV": -6.1}, "Pb 6p": {"electrons_per_atom": 1.0, "centre_eV": -2.8, "lower_mark_eV": -3.4, "upper_mark_eV": -1.9}, "O 2p": {"electrons_per_atom": 5.2, "centre_eV": -1.25, "lower_mark_eV": -3.2, "upper_mark_eV": -0.3}}, "shares_within_0.3_eV_of_the_valence_band_top_percent": {"O 2p": 97, "the rest": 3}, "shares_within_0.3_eV_of_the_conduction_band_bottom_percent": {"O 2p": 39, "Pb 6s": 22, "the rest": 39}, "shares_of_the_highest_filled_state_percent": {"O 2p": 96, "the rest": 4}, "shares_of_the_lowest_empty_state_percent": {"O 2p": 35, "Pb 6s": 20, "the rest": 45}}, "structure": {"cell": {"a": 7.247, "b": 7.946, "c": 12.783}, "sites": [["K", "4e", 0.2548, 0, 0], ["Li", "4g", 0, 0.3422, 0], ["Li", "8l", 0, 0.3553, 0.2699], ["Li", "16o", 0.2271, 0.3432, 0.1341], ["Pb", "2c", 0.5, 0.5, 0], ["Pb", "4i", 0, 0, 0.2277], ["O", "4f", 0.2044, 0.5, 0], ["O", "8l", 0, 0.1873, 0.3728], ["O", "8l", 0, 0.2162, 0.127], ["O", "8m", 0.292, 0, 0.2494]], "relaxed_in": "r²SCAN", "starting_structure": "a calculated one from the Materials Project"}, "ground_state": {"method": "r²SCAN", "program": "our DFT code", "energy_above_hull_meV_per_atom": 0, "magnetic_order": "none"}, "notes_on_the_results": {"notes": ["The highest energy at which K 3p holds most of the states is −12.59 eV, and the next band begins 5.85 eV above that."]}, "run_times": {"this_property": ["Our DFT code, r²SCAN single point with density of states (33 atoms, 4×4×4 k-mesh, 9×9×9 k-mesh for the density of states): 33 s on 16 vCPUs (AMD EPYC)."]}}